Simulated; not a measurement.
{"formula": "Zr2Se3S", "space_group": "Pmn2_1", "property": "Bader charges", "method": {"name": "r²SCAN+rVV10, with Bader's analysis of the density", "program": "our DFT code", "known_error": "In our tests on over 100 crystals, our DFT code's and VASP's mean charges of an element differed by 0.01 e in the median, and by about 0.3 e at most, in perchlorates, where our DFT code's match a calculation with all the electrons."}, "notes": ["A Bader charge is not an oxidation state: in a salt it's usually smaller, and in an alloy it also counts how the atoms share the space.", "Our own script averages the atoms' charges, and gives any maximum of the density on a bond between two like atoms of a non-metal or metalloid to those atoms."], "caution": "The crystal's structure or ground state is in some doubt; see the notes after the results.", "values": {"mean_charges_e": {"Zr": 2.07, "Se": -1.01, "S": -1.12}, "mean_basin_volumes_Å3": {"Zr": 13.0, "Se": 32.2, "S": 29.4}}, "structure": {"cell": {"a": 3.762, "b": 6.513, "c": 12.418}, "sites": [["Zr", "2a", 0, 0.0804, 0], ["Zr", "2a", 0, 0.4146, 0.4987], ["Se", "2a", 0, 0.4163, 0.1253], ["Se", "2a", 0, 0.7491, 0.8703], ["Se", "2a", 0, 0.75, 0.3713], ["S", "2a", 0, 0.0837, 0.6108]], "relaxed_in": "r²SCAN+rVV10", "starting_structure": "a calculated one from the Open Quantum Materials Database"}, "ground_state": {"method": "r²SCAN+rVV10", "program": "our DFT code", "energy_above_hull_meV_per_atom": 7, "magnetic_order": "none"}, "notes_on_the_results": {"notes": ["The remaining notes are on the crystal's structure and ground state.", "At its size, the gap in r²SCAN+rVV10 is typically 20 to 40% too narrow, by our tests, and can be under half the real one."]}, "run_times": {"this_property": ["Our DFT code, r²SCAN+rVV10 single point with Bader charges (12 atoms, 150 k-points): 53 s on 4 vCPUs (AMD EPYC)."]}}